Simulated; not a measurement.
{"formula": "Au8Ga", "space_group": "Immm", "property": "electric field gradients and quadrupole couplings", "method": {"name": "r²SCAN", "program": "dft", "known_error": "These runs use's own PAW data, which differ from the ground state's."}, "notes": ["The gradients are for atoms at rest. Vzz is the tensor's principal value of largest size. A coupling is the size of eQVzz/h, for the isotope's tabulated quadrupole moment Q (Stone, IAEA, INDC(NDS)-0833, 2021). A site's number counts its element's sites in the structure's order.", "Spin–orbit coupling is left out, which can move the gradients at and beside Au. In our tests it moved some heavy elements' by next to nothing, and Bi's in Bi₂Se₃ by over half."], "caution": "Some of these results are doubtful; see the notes after them.", "values": {"sites": {"Au1": {"Vzz_1e21_V_per_m2": 4.92, "asymmetry": 0.61, "Vzz_axis": "along b (along its bonds to Au and Ga)", "isotope": "197Au", "quadrupole_coupling_size_MHz": 65.1, "highest_NQR_line_MHz": 34.5}, "Au2": {"Vzz_1e21_V_per_m2": 5.36, "asymmetry": 0.3, "Vzz_axis": "along c (along its bonds to Au and Ga)", "isotope": "197Au", "quadrupole_coupling_size_MHz": 70.8, "highest_NQR_line_MHz": 35.9}, "Au3": {"Vzz_1e21_V_per_m2": -7.3, "asymmetry": 0.09, "Vzz_axis": "at 41° to its shortest bond (to Au)", "isotope": "197Au", "quadrupole_coupling_size_MHz": 96.5, "highest_NQR_line_MHz": 48.3}, "Ga": {"Vzz_1e21_V_per_m2": 0.39, "asymmetry": 0.74, "isotope": "69Ga", "quadrupole_coupling_size_MHz": 1.62, "highest_NQR_line_MHz": 0.883}}}, "structure": {"cell": {"a": 4.083, "b": 8.696, "c": 8.794}, "sites": [["Au", "4g", 0, 0.3302, 0], ["Au", "4i", 0, 0, 0.3311], ["Au", "8l", 0, 0.3367, 0.3369], ["Ga", "2a", 0, 0, 0]], "relaxed_in": "r²SCAN", "starting_structure": "a calculated one from the Alexandria database"}, "ground_state": {"method": "r²SCAN", "program": "dft", "energy_above_hull_meV_per_atom": 35, "magnetic_order": "none"}, "notes_on_the_results": {"notes": ["By Löwdin's projections in the DFT code, Au1's d orbitals hold 9.75 electrons, and dxy + dx²−y² − (dxz + dyz)/2 − dz² is +0.02, with z along the axis of Vzz; Au2's d orbitals hold 9.76 electrons, and dxy + dx²−y² − (dxz + dyz)/2 − dz² is +0.02, with z along the axis of Vzz; Au3's d orbitals hold 9.74 electrons, and dxy + dx²−y² − (dxz + dyz)/2 − dz² is −0.02, with z along the axis of Vzz. These counts move charge from anions to cations, so they compare only between sites with like neighbours, and to about 0.03 electron. A positive imbalance makes Vzz more positive, but uneven p orbitals, which aren't counted, often outweigh it.", "The gradient at Au1, Au2 and Au3 is less sure than the known error says. Those of linear gold(I) were 11 to 38% too small, and those of square-planar gold(III) up to 1.9 mm/s off, most of all where the measured one is near zero.", "At Ga, a coarser mesh of k-points may change the gradient by up to a quarter, or by 0.04 × 10²¹ V/m² where it is small.", "The remaining notes are on the crystal's structure and ground state.", "The crystal's relaxation began in space group C2/m with 9 atoms in the primitive cell, and ended within 0.03 Å of the higher symmetry of space group Immm."]}, "run_times": {"this_property": ["r²SCAN single point with electric field gradients (9 atoms, 2,560 k-points): 41 s on 16 vCPUs (Intel Xeon).", "r²SCAN single point with electric field gradients on a coarser k-mesh as a check (9 atoms, 1,296 k-points): 27 s on 16 vCPUs (Intel Xeon).", "r²SCAN single point (9 atoms, 576 k-points): 19 s on 16 vCPUs (AMD EPYC).", "Together these used 23 vCPU-minutes."]}}